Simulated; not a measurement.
{"formula": "Sc6Pt2In", "space_group": "Immm", "property": "Bader charges", "method": {"name": "r²SCAN, with Bader's analysis of the density", "program": "our DFT code", "known_error": "In our tests on over 100 crystals, our DFT code's and VASP's mean charges of an element differed by 0.01 e in the median, and by about 0.3 e at most, in perchlorates, where our DFT code's match a calculation with all the electrons."}, "notes": ["Sites are numbered by element in the order of the structure's list, and are given only where an element's atoms differ by 0.05 e or more.", "A Bader charge is not an oxidation state: in a salt it's usually smaller, and in an alloy it also counts how the atoms share the space.", "Our own script averages the atoms' charges, and gives any maximum of the density on a bond between two like atoms of a non-metal or metalloid to those atoms.", "Electrons between the atoms, as in an electride, count as an atom's unless the density has a maximum there.", "The values leave out spin–orbit coupling."], "values": {"mean_charges_e": {"Sc": 1.25, "Pt": -2.62, "In": -2.26}, "charges_of_unlike_sites_e": {"Sc1": 1.01, "Sc2": 1.31, "Sc3": 1.42, "Pt1": -2.51, "Pt2": -2.72, "In1": -2.74, "In2": -1.78}, "mean_basin_volumes_Å3": {"Sc": 15.1, "Pt": 32.6, "In": 40.6}}, "structure": {"cell": {"a": 8.917, "b": 9.009, "c": 9.78}, "sites": [["Sc", "8l", 0, 0.2919, 0.2364], ["Sc", "8m", 0.2061, 0, 0.1707], ["Sc", "8n", 0.2923, 0.3135, 0], ["Pt", "4g", 0, 0.1582, 0], ["Pt", "4i", 0, 0, 0.3597], ["In", "2b", 0, 0.5, 0.5], ["In", "2d", 0.5, 0, 0.5]], "relaxed_in": "r²SCAN", "starting_structure": "a calculated one from the Alexandria database"}, "ground_state": {"method": "r²SCAN", "program": "our DFT code", "energy_above_hull_meV_per_atom": 58, "magnetic_order": "none"}, "run_times": {"this_property": ["Our DFT code, r²SCAN single point with Bader charges (18 atoms, 6×6×6 k-mesh): 33 s on 16 vCPUs (Intel Xeon)."]}}